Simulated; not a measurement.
{"formula": "ZrPdGa2", "space_group": "Pnma", "property": "orbital make-up of the electronic states", "method": {"name": "r²SCAN, with Löwdin's projections of the states", "program": "our DFT code", "known_error": "In our tests on 61 crystals, our DFT code and VASP agreed within 0.05 eV on a centre and 1 point on a share nine times in ten, but another choice of orbitals often changes a share by 10 to 60% of itself, and typically moves a centre by 0.1 eV, or by 0.3 for an early metal's d and 0.7 for a metal's p."}, "notes": ["Our DFT code projects the states on free atoms' orbitals, made orthogonal by Löwdin's method, and our own script averages over energy, so counts and shares are approximate.", "A shell's centre is the mean energy of the middle 80% of its filled states, over all its element's atoms, and its marks are the means around their 10% and 90% points. Its count includes its share of the bonds, so a formally empty shell has one too.", "Energies are from the Fermi level, and states are counted down to −12 eV, or −17 for Zr 4d, Ga 4s and Ga 4p. A shell may have gaps between its marks, so its centre is a mean and needn't be a level. Weight in a distant band can pull a mark far out, and the centre too.", "Densities of states are of both spins, and are converged to about 5%, except beside narrow peaks and in dips. Those at the Fermi level are averaged over about 0.1 eV, so beside a steep edge they take in its tail.", "The rest of the states lies in shells that aren't named, such as most elements' outer s, or in no orbital, as between the atoms. Most metals' empty p shells aren't projected on, so their neighbours' counts and shares take in part of that weight."], "structure": {"cell": {"a": 6.601, "b": 4.087, "c": 9.884}, "sites": [["Zr", "4c", 0.244, 0.25, 0.1793], ["Pd", "4c", 0.4335, 0.25, 0.9045], ["Ga", "4c", 0.0556, 0.25, 0.8387], ["Ga", "4c", 0.2811, 0.25, 0.4684]], "relaxed_in": "r²SCAN", "starting_structure": "a calculated one from the Alexandria database"}, "values": {"filled_shells": {"Zr 4d": {"electrons_per_atom": 3.0, "centre_eV": -2.45, "lower_mark_eV": -6.4, "upper_mark_eV": -0.6}, "Pd 4d": {"electrons_per_atom": 9.2, "centre_eV": -3.9, "lower_mark_eV": -5.4, "upper_mark_eV": -2.3}, "Ga 4s": {"electrons_per_atom": 1.0, "centre_eV": -7.3, "lower_mark_eV": -10.1, "upper_mark_eV": -2.7}, "Ga 4p": {"electrons_per_atom": 2.3, "centre_eV": -3.63, "lower_mark_eV": -7.9, "upper_mark_eV": -1.0}}, "states_at_the_fermi_level_per_eV_per_atom": 0.14, "mean_states_per_eV_per_atom_in_ranges_from_the_fermi_level": {"−1.5 to 0 eV": 0.43, "−0.3 to 0 eV": 0.18, "0 to 0.3 eV": 0.23, "0 to 1.5 eV": 0.55}, "shares_at_the_fermi_level_percent": {"Zr 4d": 63, "Ga 4p": 19, "Pd 4d": 9, "Ga 4s": 3, "the rest": 5}, "states_at_the_fermi_level_per_eV_per_atom_of_its_element": {"Zr 4d": 0.36, "Pd 4d": 0.051, "Ga 4s": 0.008, "Ga 4p": 0.054}}, "ground_state": {"method": "r²SCAN", "program": "our DFT code", "energy_above_hull_meV_per_atom": 0, "magnetic_order": "none"}, "notes_on_the_results": {"notes": ["Within 1.5 eV of the Fermi level the density of states, per eV and atom and averaged over about 0.1 eV, is highest (0.95) at +0.75 eV. Within 1.5 eV of the Fermi level it is lowest (0.13) at +0.05 eV."]}, "run_times": {"this_property": ["Our DFT code, r²SCAN single point with density of states (16 atoms, 216 k-points, 1,120-point k-mesh for the density of states): 1.9 min on 16 vCPUs (Intel Xeon)."]}}